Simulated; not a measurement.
{"formula": "KTlO2", "space_group": "R-3m", "property": "point defect", "of": {"defect": "interstitial Tl"}, "method": {"name": "r²SCAN supercell at one k-point, searched from several starting structures in PBEsol, corrected for its size, and set against HSE06's band edges", "program": "VASP 6.6.1, with our DFT code for the band edges and the permittivity, and pydefect 0.10.1 for the correction"}, "notes": ["Charges from +3 to +1 were calculated, in a supercell of 64 atoms whose images lie 10.0 Å apart. There, at one mean-value k-point, away from Γ, VASP relaxed eight defect structures with PBEsol, and then, with r²SCAN, the best at each charge that the defect held. A relaxation stops, often at its first step in the second functional, once it is predicted to gain under 4 meV more in the first or 8 meV in the second, and that gain is counted. One that runs out of steps may have up to 50 meV left. The size correction (after Kumagai and Oba) uses a static permittivity of 7.9 to 15.1 by axis.", "The remaining notes are on the crystal's structure and ground state.", "The gap in r²SCAN is typically 20 to 30% too narrow, by our tests."], "caution": "Some of these results are doubtful; see the notes after them.", "values": {"host_band_gap_eV": 2.08, "stable_charges": [3, 1], "further_charges_may_be_stable": true, "transition_levels": [{"charges": "+3/+1", "above_valence_band_eV": 1.5, "below_conduction_band_eV": 0.58}], "formation_energy_with_fermi_level_at_valence_band_top_eV": {"+3": -0.37, "+2": 1.17, "+1": 2.62}, "formation_energy_with_fermi_level_in_mid_gap_eV": 2.75, "growth_for_these_energies": {"favours_the_defect": "most", "chemical_potentials_from_elements_at_0_K_eV": {"Tl": -0.29}, "in_equilibrium_with": ["solid K₂Tl₁₂O₇ (structure by analogy)", "solid KTlO from the Materials Project"]}, "opposite_growth": {"chemical_potentials_from_elements_at_0_K_eV": {"Tl": -1.09}, "in_equilibrium_with": ["O₂ gas at 1000 K and 1 bar", "solid K₃TlO₃ (structure by analogy)"], "adds_to_formation_energy_eV": 0.8}, "capture_of_a_carrier": {"charge_before": 1, "captures": "hole", "zero_phonon_line_eV": 1.45, "relaxation_energy_eV": 0.57, "mean_phonon_energy_meV": 39, "huang_rhys_factor": 14.8, "classical_barrier_to_nonradiative_capture_eV": 0.34, "emission_peak_if_radiative_eV": 0.88, "emission_width_at_300_K_eV": 0.44}}, "structure": {"cell": {"a": 3.449, "c": 18.302}, "sites": [["K", "3a", 0, 0, 0], ["Tl", "3b", 0, 0, 0.5], ["O", "6c", 0, 0, 0.232]], "relaxed_in": "r²SCAN", "starting_structure": "a calculated one from the Materials Project"}, "ground_state": {"method": "r²SCAN", "program": "our DFT code", "energy_above_hull_meV_per_atom": 0, "magnetic_order": "none"}, "notes_on_the_results": {"notes": ["Aligned by the mean electrostatic potential, HSE06's valence-band top lies 0.64 eV below r²SCAN's, and its conduction-band bottom 0.15 eV above r²SCAN's, whose gap is 1.29 eV with the supercell's settings. These values leave out spin–orbit coupling, which narrows the ground state's gap by 0.05 eV. Unless it is said below, a deep level stays put while those edges move, so its depth changes by that edge's shift.", "The level (+3/+1) takes more than one electron at once, but there the charge +2 lies 0.04 eV higher, so near that a negative U isn't shown.", "At a charge of +3, it has 4 O at 2.12 to 2.18 Å, and 3 K atoms have moved 0.7 Å away from it. At a charge of +1, it has 4 O at 2.37 to 2.49 Å, 3 K at 2.83 Å and 1 Tl at 2.86 Å, and 3 K atoms have moved 0.7 to 0.8 Å away from it.", "From its element at 0 K, whatever else that would form, it costs 0.29 eV less.", "At a charge of +1 the defect can capture a hole from the valence-band top, which frees 1.45 eV. The atoms then move, by 2.0 amu^½ Å in mass-weighted distance, and give 0.57 eV to phonons, so the emission peaks at 0.88 eV. Of that relaxation, 0.29 eV is the correction for the cell's size, mostly for the ions' polarisation beyond it. The motion and its forces are only those within the cell. By the forces that set off that motion, the phonons' mean energy is 39 meV, and so the Huang–Rhys factor is 15. That makes the band 0.35 eV wide at half its height in the cold, and 0.44 eV at 300 K. The two states' parabolas cross 0.34 eV up, which is the classical barrier to capture without light. Any error in HSE06's gap passes into these energies. This capture is at the level (+2/+1), 1.45 eV above the valence-band top and 0.63 eV below the conduction-band bottom. That isn't among the levels above, since the state at a charge of +2 misses being stable by 0.04 eV where it comes nearest. In that state, with one unpaired electron and 60% of the atoms' spin on four O and one Tl, it has 4 O at 2.28 to 2.32 Å, and 3 K atoms have moved 0.7 to 0.8 Å away from it. Stiff modes rule the phonons' mean energy, so the Huang–Rhys factor is a lower bound. The hole is taken from its band's edge, though by this method it first traps itself in this crystal, by perhaps 0.26 eV, which would lower the zero-phonon line by as much. In our tests in GaN, this method's emission peaks were 0.15 to 0.9 eV too low.", "No run was made at a negative charge, since the search stops where PBEsol shows no level of the defect's own for more electrons, so such a state isn't ruled out.", "No charge more negative than +1 was calculated. The defect may rearrange again to take more carriers, so which of those are stable isn't known.", "These numbers aren't settled, and are only for information. With the Fermi level at the valence-band top, the formation energy came out at 4.67 eV at a charge of 0. Counted from the valence-band top, the runs put the level (+1/0) at 2.05 eV.", "O₂ is taken as no richer than at 1000 K and 1 bar, and all else is at 0 K. With the Fermi level less than 0.12 eV above the valence-band top its energy is below zero, so it would form until it had pushed the Fermi level back.", "The size correction reaches 1.8 eV, so the energy at a charge of +3 is less sure. Each charge's spin was chosen at a k-point that splits degenerate levels, and in PBEsol unless another came close there, so a higher one may be the true one. Only its likeliest places were calculated, so a lower one may have been missed. Only the nearest neighbours are listed, so longer bonds may be left out."], "on_the_method": {"known_error": "This sort of defect wasn't checked systematically, but donors' levels deeper than 0.1 eV were 0.4 eV from measured ones on average, and anion vacancies' 0.6 eV; formation energies were 0.5 eV off for Schottky and Frenkel pairs, nearly all in halides, and a like calculation of neutral oxygen vacancies was 0.8 eV off."}}, "run_times": {"this_property": ["Our DFT code, r²SCAN single point (4 atoms, 196 k-points): 5 s on 4 vCPUs (AMD EPYC).", "Our DFT code, HSE06 single point (4 atoms, 256 k-points): 10 s on 16 vCPUs (AMD EPYC).", "Our DFT code, r²SCAN single point with band energies (4 atoms, 432 k-points, bands at 4 k-points): 5 s on 4 vCPUs (AMD EPYC).", "Our DFT code, r²SCAN DFPT Γ-point phonons, permittivity and Born charges with their ground state (4 atoms, 432 k-points, further k-points of its own for the field's response): 13 s on 16 vCPUs (AMD EPYC).", "pydefect, finite-size charge corrections, 15 runs: 2 s each on 4 vCPUs (Intel Xeon), summing to 30 s.", "Its runs, timed or not, include those on the perfect crystal, and any on an element, but not those behind its hull of competing phases."]}}